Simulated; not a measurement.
{"series": "Responses to fields and strains: ZnO with 6 X on cation sites and 3 cation vacancies, in a cell of 48 formula units, stress-free", "what_changes": "the element X", "about": "These values are gathered from the members' own records, and the series may have further members that aren't given here. A pair of members is compared in the methods that have both. The methods disagree on it if two put it in opposite orders, each by more than any stated margin, and it's otherwise too close to tell if one is within that margin. Signs are counted likewise. A percentage is null where the mean size is within the margin. Agreement between methods doesn't show that they're right.", "quantities": [{"quantity": "the wurtzite phase's static permittivity along c", "methods_and_checks": ["DFT, for one domain at 0 K, from structures that the learned potential PET-MAD proposed. Each functional has its own relaxations. Against measurements, the static permittivity of stress-free cells in r²SCAN+rVV10 had errors of +12 to +18% (2 values) in ZnO and its alloys."], "members": [{"member": "Al", "r²SCAN+rVV10": 9.73, "r²SCAN": 9.83, "PBEsol": 10.76, "LDA": 10.17, "HSE06": 9.52}, {"member": "Ga", "r²SCAN+rVV10": 9.83, "r²SCAN": 9.85, "PBEsol": 10.85, "LDA": 10.24, "HSE06": 9.29}, {"member": "In", "note": "Its own record lists a doubt. In PBEsol and LDA the wurtzite phase's gap is under 0.6 eV, where a functional's error in the gap can weigh heavily on the responses.", "r²SCAN+rVV10": 11.35, "r²SCAN": 11.28, "PBEsol": 12.52, "LDA": 11.9, "HSE06": 10.48}, {"member": "Sc", "r²SCAN+rVV10": 11.33, "r²SCAN": 11.23, "PBEsol": 12.0, "LDA": 11.45, "HSE06": 10.63}, {"member": "Y", "r²SCAN+rVV10": 10.82, "r²SCAN": 10.98, "PBEsol": 11.91, "LDA": 11.21, "HSE06": 10.5}, {"member": "La", "note": "Its own record lists a doubt. In r²SCAN+rVV10 and LDA the wurtzite cell would deform if it were wholly free, so its permittivity is only that of a held cell.", "r²SCAN": 12.6, "PBEsol": 13.51, "LDA": 12.8, "HSE06": 12.01}]}, {"quantity": "the wurtzite phase's e33, in C/m²", "methods_and_checks": ["DFT, for one domain at 0 K, from structures that the learned potential PET-MAD proposed. Each functional has its own relaxations. Against measurements, the constants e of stress-free cells in r²SCAN+rVV10 had errors of +9 to +43% (3 values) in ZnO and its alloys."], "members": [{"member": "Al", "r²SCAN+rVV10": 1.35, "r²SCAN": 1.27, "PBEsol": 1.26, "LDA": 1.34, "HSE06": 1.18}, {"member": "Ga", "r²SCAN+rVV10": 1.39, "r²SCAN": 1.29, "PBEsol": 1.26, "LDA": 1.35, "HSE06": 1.16}, {"member": "In", "note": "Its own record lists a doubt. In PBEsol and LDA the wurtzite phase's gap is under 0.6 eV, where a functional's error in the gap can weigh heavily on the responses.", "r²SCAN+rVV10": 1.5, "r²SCAN": 1.41, "PBEsol": 1.37, "LDA": 1.42, "HSE06": 1.33}, {"member": "Sc", "r²SCAN+rVV10": 1.68, "r²SCAN": 1.57, "PBEsol": 1.52, "LDA": 1.59, "HSE06": 1.45}, {"member": "Y", "r²SCAN+rVV10": 1.53, "r²SCAN": 1.49, "PBEsol": 1.5, "LDA": 1.54, "HSE06": 1.4}, {"member": "La", "note": "No value in r²SCAN+rVV10. It's unstable against some strain, so nothing that rests on its stiffness is given. Its own record lists a doubt. In r²SCAN+rVV10 and LDA the wurtzite cell would deform if it were wholly free.", "r²SCAN": 1.3, "PBEsol": 1.3, "HSE06": 1.13}], "agreement": {"margin": 0.015, "all methods": {"on_each_member's_sign": {"agree": 6, "disagree": 0}, "on_each_pair's_order": {"agree": 12, "disagree": 3}}, "PBEsol against r²SCAN": {"on_each_member's_sign": {"agree": 6, "disagree": 0}, "on_each_pair's_order": {"agree": 13, "disagree": 0, "too_close_to_tell": 2}, "mean_difference": -0.02, "mean_absolute_difference_as_percent_of_the_mean_size": 1.7, "mean_absolute_difference_in_changes_between_members_as_percent_of_their_mean_size": 19.9}, "HSE06 against r²SCAN": {"on_each_member's_sign": {"agree": 6, "disagree": 0}, "on_each_pair's_order": {"agree": 12, "disagree": 2, "too_close_to_tell": 1}, "mean_difference": -0.113, "mean_absolute_difference_as_percent_of_the_mean_size": 8.2, "mean_absolute_difference_in_changes_between_members_as_percent_of_their_mean_size": 27.1}, "r²SCAN+rVV10 against r²SCAN": {"on_each_member's_sign": {"agree": 5, "disagree": 0}, "on_each_pair's_order": {"agree": 10, "disagree": 0}, "mean_difference": 0.084, "mean_absolute_difference_as_percent_of_the_mean_size": 6.0, "mean_absolute_difference_in_changes_between_members_as_percent_of_their_mean_size": 20.0}, "LDA against r²SCAN": {"on_each_member's_sign": {"agree": 5, "disagree": 0}, "on_each_pair's_order": {"agree": 9, "disagree": 0, "too_close_to_tell": 1}, "mean_difference": 0.042, "mean_absolute_difference_as_percent_of_the_mean_size": 3.0, "mean_absolute_difference_in_changes_between_members_as_percent_of_their_mean_size": 20.0}}}, {"quantity": "the wurtzite phase's d33 with its plane clamped, in pm/V", "methods_and_checks": ["DFT, for one domain at 0 K, from structures that the learned potential PET-MAD proposed. Each functional has its own relaxations. Against measurements, the constants d of stress-free cells in r²SCAN+rVV10 had errors of +71 to +122% (2 values) in ZnO and its alloys."], "members": [{"member": "Al", "r²SCAN+rVV10": 7.19, "r²SCAN": 6.71, "PBEsol": 6.89, "LDA": 6.75, "HSE06": 6.23}, {"member": "Ga", "r²SCAN+rVV10": 7.95, "r²SCAN": 7.25, "PBEsol": 7.28, "LDA": 7.22, "HSE06": 6.42}, {"member": "In", "note": "Its own record lists a doubt. In PBEsol and LDA the wurtzite phase's gap is under 0.6 eV, where a functional's error in the gap can weigh heavily on the responses.", "r²SCAN+rVV10": 10.04, "r²SCAN": 9.22, "PBEsol": 9.09, "LDA": 8.74, "HSE06": 8.46}, {"member": "Sc", "r²SCAN+rVV10": 11.79, "r²SCAN": 10.64, "PBEsol": 10.39, "LDA": 10.17, "HSE06": 9.59}, {"member": "Y", "r²SCAN+rVV10": 8.39, "r²SCAN": 8.23, "PBEsol": 8.59, "LDA": 7.97, "HSE06": 7.81}, {"member": "La", "note": "No value in r²SCAN+rVV10. It's unstable against some strain, so nothing that rests on its stiffness is given. Its own record lists a doubt. In r²SCAN+rVV10 and LDA the wurtzite cell would deform if it were wholly free. The wurtzite phase's softest strain has a modulus of 14 GPa in r²SCAN, 15 GPa in PBEsol and 24 GPa in HSE06, so the constants d that involve it are uncertain.", "r²SCAN": 7.81, "PBEsol": 8.06, "HSE06": 6.63}], "agreement": {"margin": 0.05, "all methods": {"on_each_member's_sign": {"agree": 6, "disagree": 0}, "on_each_pair's_order": {"agree": 15, "disagree": 0}}, "PBEsol against r²SCAN": {"on_each_member's_sign": {"agree": 6, "disagree": 0}, "on_each_pair's_order": {"agree": 15, "disagree": 0}, "mean_difference": 0.0733, "mean_absolute_difference_as_percent_of_the_mean_size": 2.4, "mean_absolute_difference_in_changes_between_members_as_percent_of_their_mean_size": 16.7}, "HSE06 against r²SCAN": {"on_each_member's_sign": {"agree": 6, "disagree": 0}, "on_each_pair's_order": {"agree": 15, "disagree": 0}, "mean_difference": -0.787, "mean_absolute_difference_as_percent_of_the_mean_size": 9.5, "mean_absolute_difference_in_changes_between_members_as_percent_of_their_mean_size": 21.5}, "r²SCAN+rVV10 against r²SCAN": {"on_each_member's_sign": {"agree": 5, "disagree": 0}, "on_each_pair's_order": {"agree": 10, "disagree": 0}, "mean_difference": 0.662, "mean_absolute_difference_as_percent_of_the_mean_size": 7.9, "mean_absolute_difference_in_changes_between_members_as_percent_of_their_mean_size": 23.6}, "LDA against r²SCAN": {"on_each_member's_sign": {"agree": 5, "disagree": 0}, "on_each_pair's_order": {"agree": 10, "disagree": 0}, "mean_difference": -0.24, "mean_absolute_difference_as_percent_of_the_mean_size": 3.0, "mean_absolute_difference_in_changes_between_members_as_percent_of_their_mean_size": 15.1}}}, {"quantity": "the wurtzite phase's thickness coupling kt², in %", "methods_and_checks": ["DFT, for one domain at 0 K, from structures that the learned potential PET-MAD proposed. Each functional has its own relaxations. This quantity wasn't checked against measurements in ZnO."], "members": [{"member": "Al", "r²SCAN+rVV10": 10.1, "r²SCAN": 8.9, "PBEsol": 8.4, "LDA": 9.1, "HSE06": 8.0}, {"member": "Ga", "r²SCAN+rVV10": 11.3, "r²SCAN": 9.7, "PBEsol": 8.7, "LDA": 9.7, "HSE06": 8.3}, {"member": "In", "note": "Its own record lists a doubt. In PBEsol and LDA the wurtzite phase's gap is under 0.6 eV, where a functional's error in the gap can weigh heavily on the responses.", "r²SCAN+rVV10": 13.0, "r²SCAN": 11.6, "PBEsol": 10.1, "LDA": 10.6, "HSE06": 10.8}, {"member": "Sc", "r²SCAN+rVV10": 16.5, "r²SCAN": 14.4, "PBEsol": 12.9, "LDA": 13.8, "HSE06": 12.9}, {"member": "Y", "r²SCAN+rVV10": 11.8, "r²SCAN": 11.2, "PBEsol": 10.9, "LDA": 11.0, "HSE06": 10.5}, {"member": "La", "note": "No value in r²SCAN+rVV10. It's unstable against some strain, so nothing that rests on its stiffness is given. Its own record lists a doubt. In r²SCAN+rVV10 and LDA the wurtzite cell would deform if it were wholly free.", "r²SCAN": 8.4, "PBEsol": 8.1, "HSE06": 6.6}], "agreement": {"margin": 0.15, "all methods": {"on_each_member's_sign": {"agree": 6, "disagree": 0}, "on_each_pair's_order": {"agree": 14, "disagree": 1}}, "PBEsol against r²SCAN": {"on_each_member's_sign": {"agree": 6, "disagree": 0}, "on_each_pair's_order": {"agree": 14, "disagree": 1}, "mean_difference": -0.85, "mean_absolute_difference_as_percent_of_the_mean_size": 7.9, "mean_absolute_difference_in_changes_between_members_as_percent_of_their_mean_size": 25.5}, "HSE06 against r²SCAN": {"on_each_member's_sign": {"agree": 6, "disagree": 0}, "on_each_pair's_order": {"agree": 15, "disagree": 0}, "mean_difference": -1.18, "mean_absolute_difference_as_percent_of_the_mean_size": 11.1, "mean_absolute_difference_in_changes_between_members_as_percent_of_their_mean_size": 20.5}, "r²SCAN+rVV10 against r²SCAN": {"on_each_member's_sign": {"agree": 5, "disagree": 0}, "on_each_pair's_order": {"agree": 10, "disagree": 0}, "mean_difference": 1.38, "mean_absolute_difference_as_percent_of_the_mean_size": 12.4, "mean_absolute_difference_in_changes_between_members_as_percent_of_their_mean_size": 26.4}, "LDA against r²SCAN": {"on_each_member's_sign": {"agree": 5, "disagree": 0}, "on_each_pair's_order": {"agree": 9, "disagree": 1}, "mean_difference": -0.32, "mean_absolute_difference_as_percent_of_the_mean_size": 3.6, "mean_absolute_difference_in_changes_between_members_as_percent_of_their_mean_size": 23.3}}}, {"quantity": "the wurtzite phase's C33, in GPa", "methods_and_checks": ["DFT, for one domain at 0 K, from structures that the learned potential PET-MAD proposed. Each functional has its own relaxations. Against measurements, the stiffness of stress-free cells in r²SCAN+rVV10 had errors of −19 to +14% (5 values) in ZnO and its alloys."], "members": [{"member": "Al", "r²SCAN+rVV10": 187.0, "r²SCAN": 189.0, "PBEsol": 183.0, "LDA": 198.0, "HSE06": 189.0}, {"member": "Ga", "r²SCAN+rVV10": 175.0, "r²SCAN": 178.0, "PBEsol": 173.0, "LDA": 188.0, "HSE06": 181.0}, {"member": "In", "note": "Its own record lists a doubt. In PBEsol and LDA the wurtzite phase's gap is under 0.6 eV, where a functional's error in the gap can weigh heavily on the responses.", "r²SCAN+rVV10": 149.0, "r²SCAN": 153.0, "PBEsol": 150.0, "LDA": 163.0, "HSE06": 157.0}, {"member": "Sc", "r²SCAN+rVV10": 142.0, "r²SCAN": 147.0, "PBEsol": 146.0, "LDA": 157.0, "HSE06": 151.0}, {"member": "Y", "r²SCAN+rVV10": 182.0, "r²SCAN": 181.0, "PBEsol": 175.0, "LDA": 193.0, "HSE06": 179.0}, {"member": "La", "note": "No value in r²SCAN+rVV10. It's unstable against some strain, so nothing that rests on its stiffness is given. Its own record lists a doubt. In r²SCAN+rVV10 and LDA the wurtzite cell would deform if it were wholly free.", "r²SCAN": 167.0, "PBEsol": 162.0, "HSE06": 170.0}], "agreement": {"margin": 1.5, "all methods": {"on_each_member's_sign": {"agree": 6, "disagree": 0}, "on_each_pair's_order": {"agree": 14, "disagree": 1}}, "PBEsol against r²SCAN": {"on_each_member's_sign": {"agree": 6, "disagree": 0}, "on_each_pair's_order": {"agree": 15, "disagree": 0}, "mean_difference": -4.33, "mean_absolute_difference_as_percent_of_the_mean_size": 2.6, "mean_absolute_difference_in_changes_between_members_as_percent_of_their_mean_size": 11.1}, "HSE06 against r²SCAN": {"on_each_member's_sign": {"agree": 6, "disagree": 0}, "on_each_pair's_order": {"agree": 14, "disagree": 1}, "mean_difference": 2.0, "mean_absolute_difference_as_percent_of_the_mean_size": 1.6, "mean_absolute_difference_in_changes_between_members_as_percent_of_their_mean_size": 13.8}, "r²SCAN+rVV10 against r²SCAN": {"on_each_member's_sign": {"agree": 5, "disagree": 0}, "on_each_pair's_order": {"agree": 10, "disagree": 0}, "mean_difference": -2.6, "mean_absolute_difference_as_percent_of_the_mean_size": 1.8, "mean_absolute_difference_in_changes_between_members_as_percent_of_their_mean_size": 12.5}, "LDA against r²SCAN": {"on_each_member's_sign": {"agree": 5, "disagree": 0}, "on_each_pair's_order": {"agree": 10, "disagree": 0}, "mean_difference": 10.2, "mean_absolute_difference_as_percent_of_the_mean_size": 6.0, "mean_absolute_difference_in_changes_between_members_as_percent_of_their_mean_size": 5.4}}}]}